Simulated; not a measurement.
{"material": "amorphous Ge₂₁Sb₁₈Te₆₁", "family": "selector and phase-change alloys", "design": {"base": "Te", "second": "Ge", "second_percent": 21, "third": "Sb", "third_percent": 18, "fourth": null, "fourth_percent": 0}, "nominal_atomic_percent": {"Ge": 21.0, "Sb": 18.0, "Te": 61.0}, "method": "One cell of this glass, which learned potentials quenched from the melt and DFT then relaxed. One cell's values scatter about the glass's. The melts were cooled under a load, which was chosen to bring six trial glasses near their measured densities. So fast a quench leaves more disorder than a real glass has, and the composition may really crystallise or unmix. The cells were relaxed in r²SCAN+rVV10 at one k-point, without spin, first by VASP and then more tightly by our DFT code, which moved this cell's atoms by up to 0.88 Å. The density, the neighbours, the spectrum and HSE06's levels are our DFT code's, of the cells as it left them. The moduli, the formation energy and any dielectric constant are VASP's, of the cells as VASP had left them. A cell counts as relaxed if no force is over 0.15 eV/Å. A learned potential proposes how the ions follow a strain or a field, and directions in which it slides are pinned. That can leave one cell's modulus a fifth too high. The moduli are Voigt's averages, an upper bound. Neighbours are counted within 0.4 Å of the sum of their covalent radii but not across four-membered rings, and their means are over the atoms. The mean bond length averages each kind of bond's median. The formation energy is from the elements' crystals and molecules, whose runs had their own cutoff and k-meshes, with no correction. The electrons' responses are plain r²SCAN's. The spectrum is our DFT code's, of independent electrons on a 2×2×2 mesh, with the empty bands raised by HSE06's shift. Tauc's line is fitted where α is 100,000 to 400,000 per cm. The index is at 1550 nm, from that spectrum alone. The index leaves out the defects' absorption, below the Tauc gap or under 0.25 eV in r²SCAN. A nearly gapless cell's index can be a fifth from the others'. In plain r²SCAN this cell's gap is 0.52 eV at Γ, but 0.27 eV on the spectrum's mesh, so a gap at Γ overstates its band gap.", "check_against_measurements": {"summary": "Against measurements on chalcogenide films and glasses, this method's mean error, and its root-mean-square error in a change, were: density 3% low and 4% (32 cases, and 1 with no value); Young's modulus 14% low and 20% (32 cases); index 7% high and 11% (18 cases); dielectric constant κ 4% high and 24% (8 cases, and 2 with no value); Tauc gap 22% low and 29% (27 cases). Over amorphous materials of all sorts, they were 1% high and 2% for 50 bond lengths, and 1% high and 13% for 53 coordination numbers. Between like materials the Tauc gap did no better than predicting no change. There were too few cases to judge dielectric constant κ. No formation energy or thermal conductivity was compared. The check didn't have our DFT code's relaxation, spectra and levels, so the errors with those are untested.", "properties": {"density": {"bar": "met", "least_change_taken_as_resolved": "10%"}, "Young's modulus": {"bar": "missed, with an error in a change of 20%, against a bar of 13% and 44% for predicting no change", "least_change_taken_as_resolved": "22%"}, "refractive index": {"bar": "missed, with an error in a change of 11%, against a bar of 3.5% and 22% for predicting no change", "least_change_taken_as_resolved": "13%"}, "mean bond length": {"bar": "missed, with an error in a change of 2.7% among films, against a bar of 2% and 22% for predicting no change", "least_change_taken_as_resolved": "4%"}, "mean coordination number": {"bar": "missed, with an error in a change of 13% (15% among films), against a bar of 10% and 69% for predicting no change", "least_change_taken_as_resolved": "17%"}}, "failed": {"Tauc gap, between like materials": "an error in a change of 29%, against a bar of 9% and 24% for predicting no change"}}, "atoms_in_the_cell": {"Ge": 21, "Sb": 18, "Te": 61}, "density_g_per_cm3": 5.571, "youngs_modulus_gpa": null, "mean_coordination": 2.66, "mean_bond_length_angstrom": 2.745, "formation_energy_ev_per_atom": 0.034, "refractive_index": 4.357, "tauc_gap_ev": 0.623, "bulk_modulus_gpa": null, "shear_modulus_gpa": null, "hse06_gap_between_levels_at_gamma_ev": 0.767, "failures": ["It gave no response to a field. As VASP had left it, its gap in r²SCAN is under 0.25 eV, which is too narrow for a finite field."], "structure_from_the_learned_potential": {"cubic_cell_side_angstrom": 14.937, "positions_angstrom": {"Ge": [[14.623, 14.102, 4.791], [5.367, 7.76, 8.207], [14.27, 12.626, 12.309], [13.977, 1.587, 12.333], [10.796, 3.008, 11.442], [1.379, 14.005, 12.894], [2.958, 10.774, 2.745], [7.523, 12.241, 9.945], [12.633, 3.849, 8.165], [8.914, 1.895, 2.501], [4.58, 14.503, 10.741], [11.824, 1.721, 4.489], [7.223, 9.839, 10.815], [3.767, 7.696, 11.415], [7.376, 2.031, 11.51], [1.913, 6.999, 14.85], [1.873, 13.328, 5.536], [12.28, 3.838, 5.738], [10.215, 5.736, 2.437], [1.342, 2.834, 5.42], [14.872, 12.64, 1.006]], "Sb": [[8.168, 8.748, 14.45], [7.809, 10.269, 6.317], [7.151, 14.554, 7.045], [8.248, 3.628, 7.813], [6.181, 0.953, 1.957], [7.682, 4.858, 14.613], [3.533, 4.303, 10.095], [0.142, 6.219, 7.355], [5.397, 7.807, 4.132], [14.615, 8.336, 0.572], [8.284, 12.699, 14.59], [0.708, 4.201, 1.39], [3.821, 4.141, 7.189], [0.189, 0.117, 8.777], [13.109, 11.083, 6.297], [0.544, 10.186, 11.792], [11.108, 7.68, 7.1], [9.923, 13.552, 4.708]], "Te": [[7.554, 4.927, 2.504], [10.225, 5.97, 14.545], [10.204, 5.416, 5.631], [14.712, 1.444, 3.594], [10.523, 0.97, 13.115], [13.814, 1.34, 0.014], [14.478, 9.161, 9.375], [8.045, 8.325, 8.592], [6.397, 10.82, 13.463], [4.484, 2.741, 0.468], [11.113, 1.915, 9.063], [7.033, 14.053, 11.781], [13.417, 8.341, 5.505], [3.522, 3.435, 3.582], [8.986, 1.806, 5.56], [1.425, 12.653, 9.441], [12.106, 6.142, 9.305], [1.827, 10.968, 0.354], [14.393, 5.06, 4.802], [13.042, 14.446, 6.839], [2.41, 6.302, 2.393], [13.083, 4.039, 12.113], [1.283, 14.929, 0.494], [2.758, 6.617, 6.368], [4.968, 9.755, 6.147], [13.591, 8.443, 12.911], [1.471, 11.136, 6.906], [3.984, 8.292, 13.945], [9.362, 13.307, 8.394], [5.673, 5.984, 10.78], [8.754, 4.584, 11.25], [3.476, 13.241, 3.493], [1.619, 6.475, 10.535], [11.318, 3.205, 2.208], [12.786, 12.336, 14.442], [13.368, 5.849, 1.066], [5.255, 9.748, 2.081], [12.183, 10.7, 8.978], [6.292, 5.281, 6.496], [13.57, 12.323, 3.24], [8.333, 2.01, 14.517], [7.18, 12.938, 4.609], [3.549, 12.743, 12.538], [9.345, 10.607, 1.227], [4.318, 9.777, 9.996], [4.888, 2.177, 12.618], [4.879, 1.147, 4.497], [10.124, 14.333, 1.989], [5.314, 12.727, 8.49], [10.241, 11.865, 12.197], [10.667, 10.767, 4.828], [9.797, 9.173, 12.099], [0.286, 3.486, 8.544], [1.604, 4.693, 13.685], [2.521, 0.447, 6.973], [1.553, 1.387, 11.681], [8.168, 8.259, 4.349], [5.575, 13.441, 0.826], [6.101, 2.104, 9.001], [1.512, 9.414, 4.361], [12.818, 14.45, 10.99]]}}, "structure_relaxed_by_dft": {"cubic_cell_side_angstrom": 15.078, "positions_angstrom": {"Ge": [[14.844, 14.207, 4.843], [5.516, 8.108, 8.379], [14.472, 12.83, 12.442], [14.184, 1.565, 12.357], [10.841, 2.614, 11.628], [1.482, 14.208, 12.92], [3.065, 11.012, 2.687], [7.488, 12.547, 9.818], [12.691, 3.788, 8.295], [9.394, 1.676, 2.395], [4.601, 14.629, 10.661], [12.093, 1.699, 4.393], [7.867, 10.329, 11.12], [3.961, 7.787, 11.537], [6.93, 2.056, 11.423], [1.933, 7.016, 15.019], [1.951, 13.468, 5.601], [12.389, 3.773, 5.827], [10.25, 5.651, 2.371], [1.298, 2.906, 5.414], [0.082, 12.751, 0.969]], "Sb": [[8.024, 8.92, 14.849], [8.028, 10.298, 6.354], [7.301, 14.861, 6.875], [8.171, 3.819, 7.791], [6.243, 1.191, 2.094], [7.681, 4.47, 14.836], [3.643, 4.391, 10.153], [0.058, 6.338, 7.54], [5.202, 8.176, 4.287], [14.986, 8.661, 0.694], [8.182, 12.98, 14.889], [0.221, 4.434, 1.414], [3.797, 4.363, 7.228], [0.161, 0.07, 8.762], [13.134, 11.1, 6.26], [0.576, 10.5, 11.605], [11.117, 7.642, 7.129], [10.218, 13.568, 4.584]], "Te": [[7.692, 4.703, 2.57], [10.187, 5.654, 14.622], [10.34, 5.398, 5.568], [14.824, 1.43, 3.605], [10.645, 0.511, 13.173], [14.04, 1.378, 14.957], [13.942, 9.222, 9.75], [8.239, 8.606, 8.714], [6.486, 10.973, 13.608], [4.33, 2.917, 0.795], [11.165, 1.825, 9.127], [7.145, 14.414, 11.725], [13.494, 8.328, 5.61], [3.493, 3.623, 3.622], [8.876, 1.956, 5.744], [1.429, 12.724, 9.394], [11.999, 6.085, 9.352], [2.052, 11.172, 0.233], [14.523, 5.09, 4.986], [13.174, 14.53, 6.809], [2.238, 6.203, 2.466], [13.001, 3.905, 12.358], [1.335, 15.062, 0.43], [2.673, 6.885, 6.649], [5.136, 10.099, 6.35], [14.036, 8.733, 13.149], [1.516, 11.189, 6.867], [4.094, 8.159, 14.123], [9.416, 13.506, 8.295], [5.832, 6.035, 10.773], [8.688, 4.078, 11.65], [3.529, 13.461, 3.542], [1.819, 6.53, 10.767], [11.628, 3.221, 2.119], [13.058, 12.481, 14.589], [13.328, 6.406, 1.209], [5.425, 10.055, 2.201], [11.963, 10.929, 8.87], [6.264, 5.454, 6.428], [14.066, 12.266, 3.287], [8.501, 1.636, 14.869], [7.421, 13.267, 4.504], [3.664, 12.928, 12.546], [9.299, 10.911, 1.311], [4.466, 9.942, 10.207], [4.901, 2.002, 13.071], [4.874, 1.26, 4.644], [10.569, 14.279, 1.873], [5.231, 12.919, 8.532], [10.312, 11.24, 12.015], [10.829, 10.791, 4.584], [10.068, 8.615, 12.897], [0.223, 3.575, 8.691], [1.292, 4.75, 13.901], [2.541, 0.5, 7.013], [1.604, 1.431, 11.663], [8.094, 8.236, 4.408], [5.603, 13.804, 0.87], [6.011, 2.24, 8.947], [1.847, 9.451, 4.315], [12.983, 14.574, 11.072]]}}, "structure_as_vasp_had_left_it": {"cubic_cell_side_angstrom": 15.074, "positions_angstrom": {"Ge": [[14.782, 14.18, 4.859], [5.409, 7.864, 8.288], [14.36, 12.846, 12.493], [14.203, 1.601, 12.412], [10.93, 2.909, 11.663], [1.429, 14.148, 12.926], [3.05, 10.902, 2.712], [7.461, 12.472, 9.898], [12.694, 3.796, 8.261], [9.242, 1.91, 2.418], [4.566, 14.618, 10.677], [12.074, 1.694, 4.334], [7.338, 10.097, 10.891], [4.005, 7.781, 11.575], [7.347, 2.025, 11.617], [2.002, 6.99, 14.991], [1.896, 13.4, 5.599], [12.417, 3.75, 5.789], [10.367, 5.749, 2.458], [1.333, 2.883, 5.426], [0.091, 12.732, 0.994]], "Sb": [[8.193, 8.79, 14.541], [7.922, 10.289, 6.4], [7.216, 14.882, 7.031], [8.237, 3.795, 7.859], [6.345, 0.935, 2.108], [7.836, 4.762, 14.78], [3.605, 4.396, 10.197], [0.102, 6.306, 7.546], [5.322, 8.014, 4.196], [14.962, 8.524, 0.688], [8.27, 12.817, 14.757], [0.571, 4.295, 1.462], [3.825, 4.2, 7.291], [0.126, 0.052, 8.78], [13.019, 11.123, 6.289], [0.385, 10.478, 11.664], [11.097, 7.637, 7.082], [10.07, 13.67, 4.586]], "Te": [[7.775, 4.836, 2.554], [10.339, 6.016, 14.703], [10.326, 5.338, 5.585], [14.814, 1.415, 3.631], [10.647, 0.788, 13.228], [14.102, 1.394, 15.023], [13.796, 9.228, 9.752], [8.095, 8.419, 8.678], [6.444, 10.904, 13.515], [4.766, 2.83, 0.569], [11.131, 1.924, 9.21], [7.026, 14.191, 11.816], [13.414, 8.351, 5.563], [3.448, 3.446, 3.604], [8.906, 1.901, 5.819], [1.322, 12.677, 9.432], [12.06, 6.128, 9.304], [2.018, 11.091, 0.254], [14.536, 5.109, 4.975], [13.105, 14.532, 6.818], [2.444, 6.27, 2.42], [13.186, 4.016, 12.369], [1.394, 15.035, 0.444], [2.71, 6.684, 6.515], [5.065, 9.921, 6.273], [13.854, 8.675, 13.197], [1.435, 11.122, 6.86], [4.154, 8.212, 14.14], [9.357, 13.541, 8.431], [5.832, 6.011, 10.795], [8.85, 4.448, 11.62], [3.483, 13.371, 3.531], [1.833, 6.641, 10.729], [11.637, 3.273, 2.096], [13.0, 12.507, 14.676], [13.512, 6.13, 1.186], [5.444, 10.005, 2.187], [11.789, 10.916, 8.873], [6.257, 5.387, 6.489], [13.91, 12.319, 3.258], [8.504, 1.872, 14.814], [7.272, 13.246, 4.653], [3.625, 12.899, 12.561], [9.372, 10.67, 1.169], [4.524, 9.918, 10.158], [4.98, 2.149, 12.932], [4.845, 1.173, 4.574], [10.297, 14.369, 1.869], [5.225, 12.894, 8.525], [10.293, 11.893, 12.284], [10.734, 10.899, 4.563], [9.922, 9.193, 12.254], [0.229, 3.601, 8.737], [1.553, 4.649, 13.912], [2.501, 0.427, 7.031], [1.602, 1.357, 11.641], [8.168, 8.25, 4.428], [5.587, 13.654, 0.832], [6.128, 2.264, 9.189], [1.728, 9.406, 4.335], [12.926, 14.643, 11.136]]}}, "notes_on_the_results": {"why_null": "Values of youngs_modulus_gpa, bulk_modulus_gpa and shear_modulus_gpa that aren't known to be sound are left out."}, "run_times": ["melt and quench on a learned NEP in LAMMPS, and an anneal on PET-MAD-S 1.6, 6 runs (100 atoms): 879 to 1,280 s each on 4 vCPUs (AMD EPYC).", "r²SCAN+rVV10 relaxation in our DFT code, 6 runs (100 atoms): 87 to 142 s each on 8 vCPUs (AMD EPYC).", "r²SCAN optical spectrum and HSE06 levels in our DFT code, 6 runs (100 atoms): 139 to 290 s each on 16 vCPUs (AMD EPYC, Intel Xeon)."]}